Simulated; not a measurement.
{"defect": "interstitial O", "place": "0.9 Å from the electrode's outer plane at interface 2", "stack": "amorphous ZrO₂ between Pt(111) electrodes", "series": ["Interstitial O, in a stack of amorphous ZrO₂ between Pt(111) electrodes, by its depth", "Interstitial O at the interface, for amorphous ZrO₂ between electrodes, by the electrode", "Interstitials at interface 2, in a stack of amorphous ZrO₂ between Pt(111) electrodes, by the element"], "model": "The clean cell has 210 atoms and an area of 101 Å², with sides of 10.0 and 10.0 Å. It repeats the electrode and the oxide with no vacuum, so it's a shorted capacitor with two interfaces, whose outer planes of metal are 19.4 Å apart. The electrode is 5 atomic planes of fcc Pt(111). It has r²SCAN's lattice. The oxide has its exact formula, with no further oxygen for the electrode. So thin a glass lies partly in layers along the electrodes. In r²SCAN this glass's bands lie about 0.5 eV higher in its middle than near its faces, which a charged defect feels, and which the given edges average out. The learned potential PET-MAD melted the oxide and cooled it over 19 ps to its bulk's density, with springs that kept the electrode whole and the layers from mixing. r²SCAN took the lowest of 2 such stacks, tried 14 local disturbances on it (none of the last round lowered it by over 0.06 eV), and relaxed its atoms and period. It is one model, and a real interface has many structures. A barrier comes from a straight line through the oxide's inner potentials, extended towards the metal, though in a glass they can bend. ", "method": "Plane-wave PAW DFT, with waves that fade out about a cutoff of 510 eV and end at 561, a shifted 2×2×1 k-mesh and 0.2 eV of Gaussian smearing, extrapolated to none. The meta-GGA r²SCAN relaxed all the atoms. The screened hybrid HSE06, the meta-GGA LAK and the GGA PBEsol are single points on its structures. Each functional's last run had a search for lower electronic states, and a free spin unless a note says otherwise. A hybrid gives the oxide the widest gap of these, and is the least suited to the metal. The learned potential PET-MAD tried it in 14 voids of this region, and relaxed 29 more starts around the best. r²SCAN relaxed 5 of the resulting forms. Before r²SCAN's lowest form was chosen, another learned potential relaxed 64 distortions of the best so far, and r²SCAN relaxed 3 of the new forms that it gave. The lattice is the clean stack's. Every formation energy includes r²SCAN's step to a 4×4×1 mesh, which is +0.07 eV. The oxide's band edges are its bulk's in the same functional, lined up by the potential at its inner atoms. A glass's lie in the tails of its bands. The cell is neutral, so any charge on the defect comes from the electrodes, whose Fermi level sets it. Every value is for this cell's 9.9 × 10¹³ defects per cm², with no correction to a lone defect. Inside the oxide that density favours smaller charges, lowers a positive defect's levels and raises a negative one's. No value has vibrations or temperature.", "known_errors": "Against 10 measured barriers for electrons, in stacks with stoichiometric interfaces, HSE06 was 1.34 eV off on average (42% of their size), mostly too low. That failed our check, as it did no better between like cases than predicting no change. Against 8 measured barriers for electrons, in stacks with oxidised interfaces, HSE06 was 0.80 eV off on average (25% of their size), mostly too low. That failed our check, as it did no better between like cases than predicting no change. A defect's shift of the barrier had the measured sign in 9 of 9 cases in HSE06, as a median over sites, though 7 of those medians were under 0.1 eV. No formation energy or size of a shift was checked. Where this model's barriers differ from a real gate's, a defect inside the oxide can take another charge there, and its energy differs by about its charge times that. In r²SCAN, doubling the cell's area (at one k-point) lowered the formation energies of charged defects inside the oxide by 0.07 to 0.21 eV in HfO₂ (four cases, averaging 3.5% of their mean size) and by 0.4 to 0.5 eV in SiO₂ (three, 23%). It moved two in amorphous Al₂O₃ by −0.1 and +0.7 eV, the second of which had rebuilt the small cell's glass, and two at an interface by up to 0.06 eV. A harder search, from other random starts, agreed within 0.02 eV in 22 of 23 sampled cases, and lowered one O vacancy in a glass by 1.4 eV (23%). Both used only PET-MAD. Further starts from another learned potential lowered 5 of 50 cases by over 0.1 eV, by a median of 0.4 eV (19%) and up to 4.8, and the method says whether this case had those. No search annealed, so a lower form can still be missed, above all in a glass.", "notes": ["The barrier's shift is this form's, and not the defect's in general. In r²SCAN another form is 0.09 eV higher, and at this cell's density shifts it by +0.23 eV instead of +0.06.", "With a free spin HSE06 makes a false magnet of this electrode (0.48 μB on its average atom), so its values here have no spin.", "With a free spin LAK makes a false magnet of this electrode (0.45 μB on its average atom), so its values here have no spin."], "conventions": "A formation energy exchanges atoms with O₂ molecules. Edges and peaks count from the Fermi level, and the near atoms' places from the defect, with z rising through the oxide from interface 1 to 2. The barrier runs from the Fermi level to the oxide's conduction edge. The bands' shift fades towards a far electrode because the two are shorted. The barrier's shift follows that of the bands back to the nearer interface, and a positive one raises the electrode's effective work function.", "formation_energy_eV": {"HSE06": -1.17, "LAK": -1.07, "r²SCAN": -1.29, "PBEsol": -1.37}, "electron_barrier_of_the_clean_interface_eV": {"HSE06": 3.15, "LAK": 2.59, "r²SCAN": 2.6, "PBEsol": 2.27}, "shift_of_that_barrier_eV": {"HSE06": 0.06, "LAK": 0.06, "r²SCAN": 0.06, "PBEsol": 0.05}, "agreement_of_the_functionals": {"formation_energy": "the same sign in all, with a spread of 0.30 eV, or 24% of its mean size", "shift_of_the_barrier": "the same sign in all, with a spread of 0.01 eV"}, "relaxed_structure": {"r²SCAN": {"bonds_angstrom": {"O211": {"Pt10": 2.06, "Pt11": 2.08, "Pt14": 2.11, "Zr168": 2.16}}, "broken_bonds_angstrom": {"Pt10–Pt11": 3.17}, "largest_move_of_a_host_atom_angstrom": {"within 5 Å": 0.29, "beyond": 0.13}, "near_atoms_angstrom": {"O211": [0.0, 0.0, 0.0], "Pt10": [-1.28, -1.24, 1.03], "Pt11": [-0.35, 1.79, 1.0], "Pt14": [1.72, -0.43, 1.15], "Zr168": [-0.6, -0.89, -1.88], "O127": [1.5, -0.04, -2.05], "O143": [-2.33, 0.68, -1.17], "O174": [0.85, -2.59, -1.12], "O110": [-0.54, 0.86, -3.02], "Pt7": [-2.96, 0.93, 0.85], "Pt13": [0.78, -3.05, 0.96], "Pt15": [2.33, 2.28, 0.86], "Zr98": [2.66, -1.5, -1.44], "Pt24": [-1.47, 0.49, 3.26], "O121": [2.47, 2.38, -1.18], "Pt27": [0.42, -1.51, 3.32], "Pt28": [1.22, 1.2, 3.27]}}}, "other_minima_without_the_electronic_search": {"r²SCAN": [{"eV_higher": 0.09, "bonded_to": "two Zr and one Pt"}, {"eV_higher": 0.25, "bonded_to": "two Zr and one Pt"}, {"eV_higher": 0.5, "bonded_to": "three Zr and one Pt"}, {"eV_higher": 0.53, "bonded_to": "two Pt and one Zr"}]}, "electrons": {"HSE06": {"oxide_edges_nearest_the_defect_in_the_clean_stack_eV": {"valence": -1.92, "conduction": 3.15}, "bader_electrons_gained_by_the_electrode": -0.9, "bader_charges": {"O211": -0.97, "Pt10": 0.07, "Pt11": 0.17, "Pt14": 0.07, "Zr168": 2.65}, "their_changes_from_the_clean_stack": {"Pt10": 0.37, "Pt11": 0.26, "Pt14": 0.24, "Zr168": 0.05}, "shift_of_the_oxide's_bands_eV_by_distance_from_that_interface": {"4 Å": 0.05, "7 Å": 0.04, "10 Å": 0.03, "13 Å": 0.01, "16 Å": 0.0}}, "LAK": {"oxide_edges_nearest_the_defect_in_the_clean_stack_eV": {"valence": -1.5, "conduction": 2.59}, "bader_electrons_gained_by_the_electrode": -0.94, "bader_charges": {"O211": -1.0, "Pt10": 0.07, "Pt11": 0.16, "Pt14": 0.06, "Zr168": 2.63}, "their_changes_from_the_clean_stack": {"Pt10": 0.36, "Pt11": 0.26, "Pt14": 0.22, "Zr168": 0.05}, "shift_of_the_oxide's_bands_eV_by_distance_from_that_interface": {"4 Å": 0.04, "7 Å": 0.04, "10 Å": 0.03, "13 Å": 0.01, "16 Å": 0.01}}, "r²SCAN": {"oxide_edges_nearest_the_defect_in_the_clean_stack_eV": {"valence": -1.4, "conduction": 2.6}, "bader_electrons_gained_by_the_electrode": -0.89, "bader_charges": {"O211": -0.96, "Pt10": 0.06, "Pt11": 0.15, "Pt14": 0.05, "Zr168": 2.6}, "their_changes_from_the_clean_stack": {"Pt10": 0.35, "Pt11": 0.25, "Pt14": 0.21, "Zr168": 0.05}, "spin_on_the_near_atoms_muB": 0.0, "shift_of_the_oxide's_bands_eV_by_distance_from_that_interface": {"4 Å": 0.04, "7 Å": 0.04, "10 Å": 0.03, "13 Å": 0.01, "16 Å": 0.01}}, "PBEsol": {"oxide_edges_nearest_the_defect_in_the_clean_stack_eV": {"valence": -1.21, "conduction": 2.27}, "bader_electrons_gained_by_the_electrode": -0.83, "bader_charges": {"O211": -0.9, "Pt10": 0.05, "Pt11": 0.14, "Pt14": 0.04, "Zr168": 2.48}, "their_changes_from_the_clean_stack": {"Pt10": 0.33, "Pt11": 0.23, "Pt14": 0.2, "Zr168": 0.05}, "spin_on_the_near_atoms_muB": 0.0, "shift_of_the_oxide's_bands_eV_by_distance_from_that_interface": {"4 Å": 0.04, "7 Å": 0.03, "10 Å": 0.02, "13 Å": 0.01, "16 Å": 0.01}}}, "run_times": ["survey of an interstitial's places with the learned potential PET-MAD (211 atoms): 80 s on 16 vCPUs (AMD EPYC).", "search of the defect's forms with the learned potential PET-MAD (211 atoms): 147 s on 16 vCPUs (Intel Xeon).", "relaxation with r²SCAN, 9 runs (210 to 211 atoms): 99 to 381 s each on 16 vCPUs (AMD EPYC, Intel Xeon).", "single point with r²SCAN, 4 runs (210 to 211 atoms): 151 to 710 s each on 32 vCPUs (AMD EPYC).", "relaxations with a learned potential, and not DFT (211 atoms): 11 s on one shared H100.", "single point with HSE06, 3 runs (210 to 211 atoms): 63 to 302 s each on one H200.", "single point with LAK (210 atoms): 1,994 s on 32 vCPUs (AMD EPYC).", "single point with LAK, 2 runs (210 to 211 atoms): 333 to 337 s each on 16 vCPUs (AMD EPYC).", "single point with PBEsol, 2 runs (210 to 211 atoms): 248 to 373 s each on 32 vCPUs (AMD EPYC)."]}